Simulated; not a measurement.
{"formula": "BiInS", "space_group": "Pnma", "property": "electric field gradients and quadrupole couplings", "method": {"name": "r²SCAN+rVV10", "program": "dft", "known_error": "In our tests on 74 crystals, 83 quadrupole couplings of various elements lay typically 10% from the measured ones, and within 25% four times in five, though small ones can be far off."}, "notes": ["The gradients are for atoms at rest. Vzz is the tensor's principal value of largest size. A coupling is the size of eQVzz/h, for the isotope's tabulated quadrupole moment Q (Stone, IAEA, INDC(NDS)-0833, 2021, and for Bi arXiv:2503.19488). The gradients are calculated with harder PAW data than usual, which can change the gradients at elements other than Bi by about a tenth.", "Spin–orbit coupling is left out, which can move the gradients at and beside Bi and In. In our tests it moved some heavy elements' by next to nothing, and Bi's in Bi₂Se₃ by over half.", "The remaining notes are on the crystal's structure and ground state.", "The ground state's two gaps alone don't show whether spin–orbit coupling has inverted the bands.", "Without spin–orbit coupling, the gap in r²SCAN+rVV10 of a compound of Pb, Bi or Po can be far wider than the real one, as it is in PbTe and Bi₂Te₃.", "With spin–orbit coupling a gap in r²SCAN+rVV10 is usually too narrow, unless the bands are inverted, so it needn't be nearer the real one than the gap without."], "caution": "The crystal's structure or ground state is in some doubt; see the notes after the results.", "structure": {"cell": {"a": 17.024, "b": 4.121, "c": 4.923}, "sites": [["Bi", "4c", 0.0358, 0.25, 0.1834], ["In", "4c", 0.1755, 0.25, 0.856], ["S", "4c", 0.314, 0.25, 0.043]], "relaxed_in": "r²SCAN+rVV10", "starting_structure": "a guess, made by putting other elements into another crystal's structure, and relaxing or resizing it with learned potentials"}, "values": {"sites": {"Bi": {"Vzz_1e21_V_per_m2": -8.1, "asymmetry": 0.78, "Vzz_axis": "at 47° to its shortest bond (to In)", "isotope": "209Bi", "quadrupole_coupling_size_MHz": 82.6, "highest_NQR_line_MHz": 13.1}, "In": {"Vzz_1e21_V_per_m2": -13.6, "asymmetry": 0.17, "isotope": "115In", "quadrupole_coupling_size_MHz": 254, "highest_NQR_line_MHz": 42.2}, "S": {"Vzz_1e21_V_per_m2": -6.35, "asymmetry": 0.08, "isotope": "33S", "quadrupole_coupling_size_MHz": 10.7, "highest_NQR_line_MHz": 5.34}}}, "ground_state": {"method": "r²SCAN+rVV10", "program": "dft", "energy_above_hull_meV_per_atom": 0, "magnetic_order": "none"}, "notes_on_the_results": {"notes": ["By Löwdin's projections, Bi's p orbital along the axis of Vzz holds 1.10 electrons, and the two across it 1.00 each on average. These counts move charge from anions to cations, so they compare only between sites with like neighbours, and to about 0.03 electron. In our tests an imbalance of under 0.2 electron followed the gradient poorly.", "The remaining notes are on the crystal's structure and ground state.", "Learned potentials relaxed some other structures of this formula and put them higher, and DFT didn't calculate them, so one may still be lower."]}, "run_times": {"this_property": ["r²SCAN+rVV10 single point with electric field gradients (12 atoms, 120 k-points, 800 eV cutoff): 65 s on 4 vCPUs (AMD EPYC).", "r²SCAN+rVV10 single point (12 atoms, 120 k-points): 33 s on 4 vCPUs (AMD EPYC).", "Together these used 6.5 vCPU-minutes."]}}